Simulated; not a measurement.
{"film": "amorphous In–Ga–Mg oxide (In:Ga:Mg = 1:1:1)", "defect": "one H in an oxygen vacancy", "series": "Single H atoms in oxygen vacancies in amorphous In–Ga–Mg oxide (In:Ga:Mg = 1:1:1), from site to site", "method": "Plane-wave PAW DFT in our DFT code, at the one k-point (¼, ¼, ¼) and at the film's own fixed lattice. r²SCAN found the structures, with the middle of a smooth cutoff at 330 eV in the searches and then at 540 eV. HSE06, DD-PBE0 and HISS are single points at those structures, at 510 eV. DD-PBE0 has 1/ε∞ = 0.3 of exact exchange, by the film's calculated ε∞, and HISS is a double range-separated hybrid. An even number of electrons was relaxed without spin, and then tested for a lower magnetic state in r²SCAN, but in the hybrids only at saddles with a narrow gap. \"HSE06, relaxed\" is no single point, but has each structure converged again in HSE06. At each charge DFT relaxed starting structures about the site, and for a full shell that stayed there a learned potential proposed more. The lowest form at the site was taken, which needn't be the lowest in the cell. Where hops were searched, it then settled, step by step, into any lower minimum that it reaches with its electrons kept, either over less than 0.2 eV or, if that minimum is no hop away, by a way no higher than its lowest hop. Values are for the settled form unless they say otherwise. Only forms with the H on metal were searched, and a hydroxyl beside trapped electrons may lie lower, as one did by 1.1 eV in r²SCAN in a cell of amorphous SnO₂. Further electrons count as the defect's if a metal within 4.2 Å of the H has a good share of them, so their trap may be a new bond beside it. Some starts at −1 moved metals, an O or the H by 1 to 3 Å to make room for one, and how fast such a form arises is unknown. The learned potential followed up only the first round of those starts, and only where that gave a new or lower form. A formation energy has the Fermi level at the conduction edge, counts O from ½O₂ and H from ½H₂ at rest, and has Kumagai and Oba's correction for a charge's images. A level (q/q′) is the Fermi level at which those charges tie. Levels are counted from the same method's conduction edge in the perfect cell, with its atoms at rest, so a negative one is in the gap and a positive one in the band. That edge is at Γ, from a 2×2×2 mesh. Electrons that spread over more than a quarter of the atoms are the band's, and give no value. Atoms' shares and charges, lengths and harmonic wavenumbers are r²SCAN's. A free energy adds the ideal gas and three modes for each atom that comes or goes, and no other change in the film's vibrations or edges. To see whether the glass itself had relaxed, each full shell's form was undone, with any missing O put back in the best of up to 25 holes. A form one hop away wasn't, and may include such a gain. It's the end of one of the lowest few hops, and others may end lower. A metal counts as bonded to O and to H within 2.65 and 2.45 Å for In, 2.35 and 2.2 Å for Ga and 2.65 and 2.45 Å for Mg. A bond to O is broken or made if it passes that by 0.15 Å on both sides. Coordinates are in Å from the O, the vacant site, the H or the middle of two H.", "film's_making": "The film is modelled by 6 cubic and periodic cells of 154 atoms, with no surface and no hydrogen of their own. They're fully oxidised (In at +3, Ga at +3, Mg at +2), so no cation dopes them, and they have no carriers. A learned potential cooled each from a melt, at 30 K/ps from 1,900 to 700 K, at no pressure. Its cations began mixed at random, and cells so small can't show whether they would separate. r²SCAN relaxed the cells to zero pressure, though a cube keeps a shear stress, mostly of 1 to 2 GPa, and aged them: it put a vacancy (neutral, and +2) or a proton at each O, or a hydride beside each metal atom, relaxed, undid that and relaxed again, and kept forms that were over 0.04 eV lower with no O–O or metal–metal bond. A wider search can still find lower ones. A sputtered or ALD film isn't made so, and its structure may differ.", "known_errors": "A random sample of defects was repeated, across some tens of amorphous oxides of In or Sn with various other cations. At the same structures, 34 r²SCAN levels differed in VASP by 0.03 eV, and 70 formation energies by 0.05 (root mean squares; 2 and 4% of the gap). From each method's conduction edge, 136 levels lay on average 0.53 eV higher in r²SCAN than in the RPA with G₀W₀'s edge, and 0.38 higher in HSE06 (20 and 14% of G₀W₀'s gap). DD-PBE0's and HISS's differed from the RPA's by 2 and 4% of it (root mean squares), though their gaps are 19 and 23% wider. None of those was a one-electron level, or that of a hydroxyl's own search. The following tests are of the same methods in amorphous In–Ga–Zn oxides, and not in this film. At 34 sites r²SCAN's search was repeated with twice the effort and another seed. Of their 60 forms, 49 kept their energy within 0.05 eV. Seven came out lower, by up to 0.4 eV (about 30% of r²SCAN's gap), and four higher, by up to 0.75. Forms in five compositions were relaxed again in cells eight times as large, in r²SCAN at the lower cutoff and with no new search. Some bare vacancies then gave their electrons to the band, and fell by 0.4 to 1.5 eV (30% of r²SCAN's gap or more), so the small cell can hold forms that a film wouldn't. They were all three neutral ones whose filled level lay within 0.3 eV of the conduction edge, three of 13 from there to 0.7, and seven of nine at +1 within 0.6, but none of 13 deeper forms. With electrons kept at the defect, 39 levels moved by 0.05 eV (root mean square; 4% of that gap), and 81 formation energies by 0.06, but 20 others, in which more than five atoms move over 0.5 Å, by 0.18 (15%). Those tests were made before starts that rearrange the film were added at −1. With about twice the starts, that form's energy then stayed within 0.05 eV at 11 of 16 sites, fell at two, by up to 0.7 eV (about half of r²SCAN's gap), and rose at three, by up to 0.5. In cells eight times as large, 20 forms with two electrons trapped beside one H were relaxed again too. Five of the nine whose filled level lay over r²SCAN's conduction edge or within 0.3 eV of it gave them to the band, but none of 11 deeper ones. With their electrons kept, their levels moved by 0.05 eV (root mean square; 3% of r²SCAN's gap).", "lab_check": "Nothing that this method gives for defects in this film has been checked against measurements. Against six measured amorphous oxides with Sn or Mg, HSE06's gaps were on average 31% too narrow, and HISS's and DD-PBE0's 12 and 15% off (root mean squares). What follows is of the same method in oxides of In, Ga and Zn alone. We found no measured thermodynamic level or formation energy of this defect in an amorphous film, so those and their trends with composition are unchecked. In crystalline ZnO, r²SCAN makes H on an O site a shallow donor, as is observed. Five of hydrogen's harmonic wavenumbers in crystalline ZnO and In₂O₃ were 5.3% from measured ones in r²SCAN (root mean square, with the stretches' anharmonicity taken out), which just misses our bar of 5%. This defect's two were 8% low and 5% high. HSE06's gap of amorphous InGaZnO₄ is 21% under measured ones, and DD-PBE0's and HISS's are 8 to 9% over.", "cell": {"atoms": "In22 Ga22 Mg22 O88", "side_Å": 12.33, "film's_density_g/cm³": 5.2}, "site": "cell 2, site 153 (Ga2Mg), an O that was chosen at random, apart from its cell's others", "that_O_in_the_perfect_film": {"its_metals_(and_how_many_O_each_has)": "Ga at 1.82 Å (4 O), Ga at 1.83 Å (4 O), Mg at 2.03 Å (4 O)", "Bader_charge_e": -1.4, "electron's_potential_energy_over_the_mean_at_O_eV": -0.89, "atoms_within_3.5_Å_xyz": "O 0.00 0.00 0.00; Ga 1.37 0.25 -1.18; Ga 0.01 -1.73 0.58; Mg -1.71 0.84 -0.70; Mg 1.24 0.18 2.53; O 0.67 -0.51 -2.70; O -0.75 0.22 2.82; O 1.06 -1.86 2.11; O 1.96 1.95 -1.29; O -1.64 -2.31 1.16; O -1.92 2.43 0.54; O 3.08 -0.47 -0.65; O 0.55 -3.12 -0.45; O 1.34 2.17 2.01; In -0.84 2.27 2.32; O -3.13 -0.80 -0.99"}, "cell's_gap_eV": {"r²SCAN": 2.02, "HSE06": 3.05, "DD-PBE0": 4.24, "HISS": 4.02, "HSE06, relaxed": 3.1}, "calculated_static_permittivity_in_the_correction": 12.0, "charges": [{"charge": "+1", "starting_structures": "26, of which 1 went to another place or bonding", "hydrogen_is": "H on metal", "hydrogen": [{"nearest_O_Å": 2.703, "its_metals": "Ga at 1.64 Å (3 O), Ga at 1.69 Å (3 O)", "Bader_charge_e": -0.45}], "from_the_chosen_site_Å": 0.31, "film's_change": {"furthest_move": "Mg by 2.06 Å", "move_over_0.5_Å": "2 Mg and 2 O", "bonds_broken": "1 In–O and 2 Mg–O", "bonds_made": "3 Mg–O"}, "atoms_within_3.5_Å_xyz": "H 0.00 0.00 0.00; Ga -0.15 -1.53 0.59; Ga 1.18 0.42 -1.14; O -0.90 0.54 2.49; O 0.46 -0.30 -2.65; O 1.13 2.23 -1.18; O 0.87 -1.61 2.14; Mg 1.08 0.45 2.61; O 2.84 -0.01 -0.50; O -1.82 -2.10 1.09; O 0.37 -2.94 -0.42; Mg -0.79 2.77 -1.32; O 1.24 2.42 1.97", "H's_wavenumbers_cm⁻¹": [1760, 1107, 614], "formation_energy_eV": {"r²SCAN": 4.25, "HSE06": 4.36, "DD-PBE0": 4.91, "HISS": 5.02, "HSE06, relaxed": 4.33}, "of_which_the_images'_correction_in_r²SCAN_eV": 0.1, "to_add_for_a_free_energy_eV": {"for its O, against 0.2 bar of O₂": {"100 °C": -0.4}, "for its H, against 0.05 bar of H₂": {"100 °C": 0.33}, "note": "Those two gases can't be in equilibrium together. In H₂, water sets a far lower potential for O, which wasn't calculated."}}, {"charge": "0", "starting_structures": "7, of which 1 gave electrons to the conduction band", "hydrogen_is": "H on metal", "hydrogen": [{"nearest_O_Å": 2.787, "its_metals": "Ga at 1.60 Å (3 O), Ga at 1.96 Å (3 O)", "Bader_charge_e": -0.42}], "trapped_electrons": {"of_the_highest_filled_level": "Ga with 3 O has 24% (and gains 0.57 e), Ga with 3 O has 7% (and gains 0.27 e), Mg with 4 O has 6% (and gains 0.03 e)", "closest_of_those_metals": "Ga–Mg at 2.68 Å, against 3.18 in the perfect film"}, "from_the_chosen_site_Å": 0.25, "film's_change": {"furthest_move": "Ga by 1.50 Å", "move_over_0.5_Å": "1 Ga and 1 Mg", "bonds_broken": "1 Ga–O", "bonds_made": "1 Ga–O and 1 Mg–O"}, "trapped_electrons'_Kohn–Sham_level_eV": {"r²SCAN": 0.08, "HSE06": -0.36, "DD-PBE0": -1.36, "HISS": -0.87}, "formation_energy_eV": {"r²SCAN": 5.28, "HSE06": 5.23, "DD-PBE0": 5.33, "HISS": 5.64}}, {"charge": "−1", "starting_structures": "70, of which 23 gave electrons to the conduction band, 6 trapped their charge elsewhere in the film and 4 went to another place or bonding", "hydrogen_is": "H on metal", "hydrogen": [{"nearest_O_Å": 2.381, "its_metals": "Ga at 1.57 Å (2 O), Mg at 1.83 Å (4 O)", "Bader_charge_e": -0.55}], "trapped_electrons": {"of_the_highest_filled_level": "Ga with 3 O has 18% (and gains 0.70 e), Ga with 2 O has 16% (and gains 0.70 e)", "closest_of_those_metals": "Ga–Ga at 2.43 Å, against 2.98 in the perfect film"}, "from_the_chosen_site_Å": 1.6, "film's_change": {"furthest_move": "Ga by 0.69 Å", "move_over_0.5_Å": "1 Ga, 1 Mg and 1 O", "bonds_broken": "2 Ga–O", "bonds_made": "1 Mg–O"}, "atoms_within_3.5_Å_xyz": "H 0.00 0.00 0.00; Ga 1.17 -1.02 -0.21; Mg -1.80 -0.29 -0.12; O -1.64 1.17 1.27; O 2.40 0.37 -0.51; O -1.67 0.57 -1.81; O 1.03 -1.84 -1.93; In -0.39 0.93 2.94; Ga 0.73 -3.01 1.11; O 1.79 0.73 2.67", "H's_wavenumbers_cm⁻¹": [2073, 910, 537], "trapped_electrons'_Kohn–Sham_level_eV": {"r²SCAN": -1.09, "HSE06": -1.8, "DD-PBE0": -2.88, "HISS": -2.48, "HSE06, relaxed": -1.81}, "formation_energy_eV": {"r²SCAN": 4.63, "HSE06": 4.28, "DD-PBE0": 3.83, "HISS": 4.14, "HSE06, relaxed": 4.24}, "of_which_the_images'_correction_in_r²SCAN_eV": 0.13, "to_add_for_a_free_energy_eV": {"for its O, against 0.2 bar of O₂": {"100 °C": -0.4}, "for its H, against 0.05 bar of H₂": {"100 °C": 0.33}, "note": "Those two gases can't be in equilibrium together. In H₂, water sets a far lower potential for O, which wasn't calculated."}}], "level_(+1/−1)_from_the_conduction_edge_eV": {"r²SCAN": 0.19, "HSE06": -0.04, "DD-PBE0": -0.54, "HISS": -0.44, "HSE06, relaxed": -0.05}, "stable_charge_at_the_conduction_edge,_before_any_hop": {"r²SCAN": "+1", "HSE06": "−1", "DD-PBE0": "−1", "HISS": "−1", "HSE06, relaxed": "−1"}, "those_methods_agree_on_it": false, "formation_energy_of_this_site's_vacancy_with_no_H,_before_any_settling_elsewhere,_by_charge_eV": {"+2": {"r²SCAN": 5.39, "HSE06": 5.55, "DD-PBE0": 6.62, "HISS": 6.71, "HSE06, relaxed": 5.58}, "0": {"r²SCAN": 3.48, "HSE06": 3.33, "DD-PBE0": 3.4, "HISS": 3.65, "HSE06, relaxed": 3.31}}, "energy_of_filling_it_from_H₂,_for_each_H,_with_electrons_at_the_conduction_edge_eV": {"from charge 0 to +1": {"r²SCAN": 0.77, "HSE06": 1.03, "DD-PBE0": 1.51, "HISS": 1.37, "HSE06, relaxed": 1.02}, "from charge +2 to +1": {"r²SCAN": -1.13, "HSE06": -1.19, "DD-PBE0": -1.71, "HISS": -1.69, "HSE06, relaxed": -1.25}}, "notes": ["At charge +1, the film doesn't go back once the defect is undone, but in r²SCAN stays 0.10 eV over where it began.", "At charge 0, in r²SCAN, HSE06 and relaxed HSE06, the highest filled level lies over the conduction edge or within 0.6 eV of it, so in a larger cell the band may take its electrons.", "At charge 0, relaxing in HSE06 led to another structure, with a move of 0.6 Å, so that has no value."], "note_on_the_runs": "A run of rough relaxations has up to four, with the time of all and the steps of the longest.", "run_times": ["rough r²SCAN relaxations of a search, in our DFT code, 49 runs (154 atoms): 49 to 1,961 s each on 4 vCPUs (AMD EPYC, Intel Xeon).", "relaxations with a learned potential, and not DFT, 2 runs (154 atoms): 4 to 5 s each on one shared H100.", "r²SCAN relaxation and single point, in our DFT code, 5 runs (154 atoms): 209 to 313 s each on 8 vCPUs (AMD EPYC, Intel Xeon).", "single points in HSE06, DD-PBE0, HISS, with the search for lower states, in our DFT code, 3 runs (154 atoms): 38 to 46 s each on one H100.", "HSE06 relaxation and single point, in our DFT code, 3 runs (154 atoms): 25 to 42 s each on one H100.", "r²SCAN force constants by finite differences, in our DFT code, 3 runs (154 atoms): 121 to 328 s each on 8 vCPUs (AMD EPYC, Intel Xeon).", "single points in HSE06, DD-PBE0, HISS, with the search for lower states, in our DFT code (154 atoms): 4,252 s on 16 vCPUs (Intel Xeon).", "HSE06 relaxation and single point, in our DFT code (154 atoms): 2,450 s on 16 vCPUs (Intel Xeon).", "the molecule O₂ in each method, in our DFT code (2 atoms): 476 s on 8 vCPUs (Intel Xeon).", "the molecule H₂ in each method, in our DFT code (2 atoms): 104 s on 8 vCPUs (AMD EPYC).", "single points in r²SCAN, HSE06, DD-PBE0, HISS, with the search for lower states, in our DFT code (154 atoms): 100 s on one H100.", "single points in HSE06, with the search for lower states, in our DFT code (154 atoms): 32 s on one H100."]}